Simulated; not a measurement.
{"material": "ZnO with Mn on 33.3% of the cation sites, stress-free", "series": ["ZnO with 16 X on cation sites, in a cell of 48 formula units, stress-free: the element X changes", "ZnO with n Mn on cation sites, in a cell of 48 formula units, stress-free: the number n changes"], "method": "Plane-wave PAW DFT in our DFT code, with static nuclei, in a neutral periodic cell of 48 formula units, Zn32Mn16O48. Structures were searched with the learned potential PET-MAD, which also proposed the steps, and relaxed on r²SCAN+rVV10's forces at the k-point (¼, ¼, ¼). Values in r²SCAN, PBEsol and LDA are each relaxed again in that functional, on its own lattice, and HSE06's are single points on the r²SCAN+rVV10 structures. Energies, gaps and charges are taken on four k-points that include Γ, after a search for lower electronic states, which also tries spin in the main method, and in the others if the gap is narrow. A gap is between the last filled and the first empty level there, a defect's included. The smooth cutoff is centred at 570 eV, or 510 eV in HSE06. The cell's size and c/a are free, and it keeps its hexagonal shape. The cations are in one fixed quasi-random arrangement. The moments of Mn start high and parallel, and there is no Hubbard U. The search for lower states seldom changes that order, though opposed moments can lie lower, and by unlike amounts in different structures. Coordinations are Hoppe's effective ones, with their weighted bond lengths. The dopants' and vacancies' sites aren't searched again in the reversed state, so it can differ in energy. Uniform reversal is a climbing elastic band on which the columns of atoms along c are held in step. The atoms are otherwise free. A barrier is its top over the starting state. That top wasn't tested for a second unstable direction, so a lower way may lie beside it. The polarisation is half the charge that a reversal moves along c, by Berry phases. Those phases, and the images' and the reversed state's energies, are at (¼, ¼, ¼). The steepest slope is the field along c at which the band's own path would run downhill throughout. Nothing is relaxed in a field, so it only estimates the intrinsic coercive field. Real films switch by nuclei and moving walls, at lower fields. The free path holds no atoms, and its barrier depends on the cell's size. It was searched with PET-MAD, on which its way between the saddles rests. The other methods have only the saddle that is highest in the main one.", "known_errors": ["The checks against measurements give mean differences, for r²SCAN+rVV10 unless another method is named. Our marks were set beforehand. A value's is in brackets, and changes between compositions or stresses have to be within 50% of their size, with 80% going the right way.", "The polarisation, against the remanent one of AlScN, AlBN, AlYN, AlGdN, GaScN and ZnMgO films: 7% off on 15 values (mark 10%); the changes are 37% off; 6 of 6 go the right way. This met our marks.", "The steepest slope of a uniform reversal's energy against its polarisation, in stress-free cells, against alloy films' coercive fields: 4.0 times as large on 9 values (mark 50%). This missed our marks. In clamped AlScN it's 6 times. Films switch by nuclei and moving walls.", "That slope's relative changes, against those of coercive fields: the changes are 39% off; 12 of 14 go the right way. This met our marks.", "Barriers have no measured values. Other dopants weren't checked, nor the effects of vacancies.", "VASP's r²SCAN+rVV10 differs by 1% on 6 barriers (of 228 meV per formula unit on average).", "In undoped crystals, on 24 barriers (of 409 meV per formula unit on average), the differences from the RPA are 3% for r²SCAN+rVV10, 4% for r²SCAN, 8% for PBEsol, 4% for LDA and 2% for HSE06.", "The free path is searched twice, the second time harder, and the lower sound one is kept. ", "Our DFT code warns that the Berry phases' mesh is coarse, but 2×2×4 k-points changed 7 polarisations by 0.2% at most.", "Another quasi-random arrangement of the dopants changed 12 uniform barriers by 4% on average, and 19 meV per formula unit at most."], "doubts": ["Some of these results are doubtful; see the notes after them."], "starting_state": {"r²SCAN+rVV10": {"a_A": 3.273, "c_A": 5.253, "c_over_a": 1.605, "mean_u": 0.3807, "least_and_most_buckling_of_a_column_A": [0.57, 0.66], "volume_per_cation_site_A3": 24.37, "by_element": {"Zn": {"coordination": 4.0, "bond_A": 1.972, "bader_charge_e": 1.28}, "Mn": {"coordination": 4.0, "bond_A": 2.038, "bader_charge_e": 1.43}, "O": {"coordination": 4.0, "bond_A": 1.992, "bader_charge_e": -1.33}}, "moment_muB": 80.0}, "gap_eV": {"r²SCAN+rVV10": 0.01, "HSE06": 1.07}}, "uniform_reversal": {"by the layered hexagonal structure": {"motion": "Each buckled layer flattens, and buckles the other way.", "barrier_meV_per_formula_unit": {"r²SCAN+rVV10": 72.3, "r²SCAN": 82.8, "PBEsol": 91.2, "LDA": 91.2, "HSE06": 91.7}, "no_polarisation": {"r²SCAN+rVV10": "The gap falls under 0.15 eV on this route.", "r²SCAN": "The gap falls under 0.15 eV on this route.", "PBEsol": "The gap falls under 0.15 eV on this route.", "LDA": "The gap falls under 0.15 eV on this route."}, "reversed_state's_energy_meV_per_formula_unit": {"r²SCAN+rVV10": 0.1, "r²SCAN": 0.1, "PBEsol": 0.1, "LDA": 0.2}, "r²SCAN+rVV10": {"images": {"energy_meV_per_formula_unit": [0.0, 5.8, 22.5, 46.3, 66.6, 74.3, 73.6, 74.3, 59.4, 39.7, 19.6, 5.2, 0.1], "largest_force_left_eV_per_A": 0.07}}, "top": {"r²SCAN+rVV10": {"a_A": 3.461, "c_A": 4.507, "c_over_a": 1.302, "mean_u": 0.4788, "least_and_most_buckling_of_a_column_A": [0.09, 0.1], "volume_per_cation_site_A3": 23.38, "by_element": {"Zn": {"coordination": 4.2, "bond_A": 2.021, "bader_charge_e": 1.3}, "Mn": {"coordination": 4.6, "bond_A": 2.097, "bader_charge_e": 1.46}, "O": {"coordination": 4.3, "bond_A": 2.045, "bader_charge_e": -1.35}}, "moment_muB": 79.6}, "gap_eV": {"r²SCAN+rVV10": 0.0, "HSE06": 0.87}}}}, "lowest_free_path_found": {"search": "PET-MAD relaxed 10 paths, towards 1 reversed state. The one that was kept, by its r²SCAN+rVV10 top, began as the route by the layered hexagonal structure, taken as a moving front. It has 2 high summits in PET-MAD, of which r²SCAN+rVV10 refined 2.", "barrier_meV_per_formula_unit": {"r²SCAN+rVV10": 71.7, "r²SCAN": 82.4, "HSE06": 91.4}, "note": "Its columns are in step at its top, as at a saddle of uniform reversal, though a single atom can lead the motion there.", "r²SCAN+rVV10": {"barrier_eV_per_cell": 3.44, "columns_at_the_top": {"under a fifth of the way": 0, "on their way": 24, "over four fifths of the way": 0}}, "top": {"r²SCAN+rVV10": {"a_A": 3.464, "c_A": 4.495, "c_over_a": 1.297, "mean_u": 0.481, "least_and_most_buckling_of_a_column_A": [0.03, 0.13], "volume_per_cation_site_A3": 23.36, "by_element": {"Zn": {"coordination": 4.3, "bond_A": 2.023, "bader_charge_e": 1.3}, "Mn": {"coordination": 4.7, "bond_A": 2.1, "bader_charge_e": 1.46}, "O": {"coordination": 4.4, "bond_A": 2.047, "bader_charge_e": -1.35}}, "moment_muB": 79.6}, "gap_eV": {"r²SCAN+rVV10": 0.0, "HSE06": 0.85}}}, "changes": {"from": "ZnO, stress-free", "the barrier to uniform reversal by the layered hexagonal structure, in meV per formula unit": {"r²SCAN+rVV10": -35.3, "r²SCAN": -36.0, "PBEsol": -30.5, "LDA": -33.2, "HSE06": -39.5, "methods_agree_on_the_sign": "yes"}, "the barrier on the lowest free path found, in meV per formula unit": {"r²SCAN+rVV10": 4.8, "r²SCAN": 20.5, "HSE06": 35.7, "methods_agree_on_the_sign": "yes among these, but there is no value in PBEsol and LDA", "note": "The two paths differ in kind, as only one has its rows in step at its top."}}, "r²SCAN+rVV10_structure_at_the_top_by_the_layered_hexagonal_structure": {"cell_A": [[10.384, 0.0, 0.0], [0.0, 11.99, 0.0], [0.0, 0.0, 9.014]], "fractional_positions": {"Zn": "0.9992 0.0062 0.9754; 0.1653 0.2479 0.9758; 0.9991 0.1647 0.2276; 0.9967 0.0031 0.4754; 0.1624 0.2498 0.4754; 0.9970 0.1684 0.7238; 0.1646 0.4156 0.7275; 0.9975 0.6681 0.2266; 0.1630 0.9204 0.2259; 0.9965 0.4983 0.4779; 0.9975 0.6664 0.7227; 0.1627 0.9197 0.7250; 0.3335 0.1668 0.2297; 0.5020 0.4121 0.2311; 0.5043 0.2477 0.4791; 0.3354 0.4987 0.9788; 0.5011 0.7481 0.9749; 0.5027 0.9184 0.2277; 0.5047 0.7505 0.4765; 0.5028 0.9155 0.7236; 0.8342 0.2487 0.9768; 0.6672 0.1643 0.2266; 0.6696 0.9997 0.4779; 0.8320 0.2488 0.4752; 0.6706 0.1653 0.7264; 0.8332 0.4147 0.7263; 0.6655 0.4995 0.9764; 0.8349 0.9190 0.2273; 0.6707 0.5008 0.4759; 0.8317 0.7517 0.4773; 0.6703 0.6677 0.7271; 0.8362 0.9190 0.7236", "Mn": "0.1645 0.4126 0.2218; 0.9990 0.4975 0.9692; 0.1647 0.7531 0.9750; 0.1606 0.7520 0.4746; 0.3341 0.9989 0.9769; 0.5012 0.2516 0.9756; 0.3352 0.9990 0.4735; 0.3301 0.1680 0.7211; 0.5046 0.4183 0.7211; 0.3349 0.6680 0.2254; 0.3324 0.4963 0.4720; 0.3352 0.6680 0.7246; 0.6674 0.9993 0.9734; 0.8322 0.4131 0.2250; 0.8327 0.7534 0.9718; 0.6679 0.6668 0.2246", "O": "0.9982 0.0014 0.2155; 0.1658 0.2415 0.2159; 0.9977 0.1676 0.4661; 0.1583 0.4140 0.4608; 0.9996 0.0036 0.7133; 0.1591 0.2526 0.7134; 0.9994 0.1701 0.9634; 0.1728 0.4132 0.9679; 0.9983 0.5057 0.2109; 0.1613 0.7539 0.2165; 0.9918 0.6623 0.4683; 0.1596 0.9223 0.4627; 0.9992 0.4990 0.7162; 0.1614 0.7540 0.7136; 0.9989 0.6660 0.9590; 0.1600 0.9225 0.9660; 0.3347 0.0000 0.2180; 0.5004 0.2470 0.2171; 0.3331 0.1732 0.4675; 0.5080 0.4132 0.4698; 0.3336 0.9942 0.7130; 0.5067 0.2458 0.7160; 0.3292 0.1690 0.9627; 0.5003 0.4216 0.9612; 0.3393 0.4957 0.2194; 0.5012 0.7568 0.2141; 0.3381 0.6703 0.4656; 0.5076 0.9148 0.4671; 0.3271 0.4967 0.7107; 0.5077 0.7510 0.7151; 0.3360 0.6637 0.9652; 0.5005 0.9107 0.9621; 0.6678 0.9992 0.2157; 0.8335 0.2430 0.2173; 0.6679 0.1645 0.4640; 0.8330 0.4143 0.4652; 0.6684 0.0002 0.7148; 0.8324 0.2503 0.7128; 0.6718 0.1687 0.9668; 0.8268 0.4127 0.9649; 0.6614 0.4966 0.2163; 0.8377 0.7554 0.2149; 0.6683 0.6660 0.4640; 0.8340 0.9170 0.4669; 0.6755 0.5046 0.7136; 0.8334 0.7531 0.7136; 0.6641 0.6637 0.9665; 0.8402 0.9218 0.9619"}}, "notes_on_the_results": {"doubts": ["In the wurtzite phase our DFT code warned of lower_energy_magnetic_state.", "In r²SCAN+rVV10 the wurtzite phase has almost no gap, for which these k-points are few.", "In images of the route by the layered hexagonal structure, our DFT code warned of lower_energy_magnetic_state.", "In r²SCAN+rVV10 the top of the route by the layered hexagonal structure has almost no gap, for which these k-points are few.", "In PBEsol and LDA no saddle was found near the free path's top, so it has no value there.", "In r²SCAN+rVV10 the free path's top has almost no gap, for which these k-points are few."]}, "run_times": ["one route's r²SCAN+rVV10 relaxations and elastic bands in our DFT code, with starts and steps from PET-MAD (96 atoms): 1,757 s on 8 vCPUs (AMD EPYC 9755).", "a search for paths with PET-MAD, and its r²SCAN+rVV10 saddles in our DFT code, 2 runs (96 atoms): 1,301 to 3,536 s each on 16 vCPUs (Intel Xeon 6975P-C).", "r²SCAN+rVV10 single points in our DFT code, with a search for lower electronic states and Bader charges (96 atoms): 2,763 s on 8 vCPUs (AMD EPYC 9755).", "the phases, bands and saddle relaxed again in r²SCAN, in our DFT code, with steps from PET-MAD (96 atoms): 1,049 s on 8 vCPUs (AMD EPYC 9755).", "r²SCAN single points in our DFT code, with a search for lower electronic states (96 atoms): 1,983 s on 8 vCPUs (AMD EPYC 9755).", "the phases, bands and saddle relaxed again in PBEsol, in our DFT code, with steps from PET-MAD (96 atoms): 2,016 s on 8 vCPUs (AMD EPYC 9755).", "PBEsol single points in our DFT code, with a search for lower electronic states (96 atoms): 877 s on 8 vCPUs (AMD EPYC 9755).", "the phases, bands and saddle relaxed again in LDA, in our DFT code, with steps from PET-MAD (96 atoms): 3,087 s on 8 vCPUs (AMD EPYC 9755).", "LDA single points in our DFT code, with a search for lower electronic states (96 atoms): 778 s on 8 vCPUs (AMD EPYC 9755).", "HSE06 single points in our DFT code, with a search for lower electronic states (96 atoms): 102 s on one H100.", "r²SCAN+rVV10 single points in our DFT code, with a search for lower electronic states and Berry phases (96 atoms): 2,353 s on 8 vCPUs (AMD EPYC 9755).", "r²SCAN single points in our DFT code, with a search for lower electronic states and Berry phases (96 atoms): 2,698 s on 8 vCPUs (AMD EPYC 9755).", "PBEsol single points in our DFT code, with a search for lower electronic states and Berry phases (96 atoms): 1,235 s on 8 vCPUs (AMD EPYC 9755).", "LDA single points in our DFT code, with a search for lower electronic states and Berry phases (96 atoms): 1,525 s on 8 vCPUs (AMD EPYC 9755)."]}